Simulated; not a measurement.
{"formula": "Sr2Cu2SbAs", "space_group": "P-6m2", "property": "Mössbauer parameters", "of": {"nucleus": "121Sb"}, "method": {"name": "r²SCAN", "program": "dft", "known_error": "In our tests its isomer shifts missed 16 measured ones by 0.5 mm/s on average, and its quadrupole couplings missed 83 measured ones of various elements, three of them Sb's, by 10% in the median."}, "notes": ["The parameters are for atoms at rest. Velocities are for the γ ray of 37.13 keV. The coupling is eQVzz, for the ground level's tabulated quadrupole moment Q of −543 mb (Stone, IAEA, INDC(NDS)-0833, 2021).", "The isomer shift is against InSb, from the density at the nucleus by a straight line that is fitted to the measured shifts of 16 sites. In our tests that line put InSb itself at +0.47 mm/s, and not at zero. How well it ranks similar crystals hasn't been tested.", "Spin–orbit coupling is left out, which can move the gradients at and beside Sb. In our tests it moved some heavy elements' by next to nothing, and Bi's in Bi₂Se₃ by over half."], "caution": "Some of these results are doubtful; see the notes after them.", "values": {"sites": {"Sb": {"isomer_shift_mm_per_s": 2.09, "quadrupole_coupling_mm_per_s": 0.14, "Vzz_1e21_V_per_m2": -0.33, "asymmetry": 0, "Vzz_axis": "along c"}}}, "structure": {"cell": {"a": 4.387, "c": 8.731}, "sites": [["Sr", "2g", 0, 0, 0.2403], ["Cu", "1c", "1/3", "2/3", 0], ["Cu", "1f", "2/3", "1/3", 0.5], ["Sb", "1d", "1/3", "2/3", 0.5], ["As", "1e", "2/3", "1/3", 0]], "relaxed_in": "r²SCAN", "starting_structure": "a calculated one from the Open Quantum Materials Database"}, "ground_state": {"method": "r²SCAN", "program": "dft", "energy_above_hull_meV_per_atom": 21, "magnetic_order": "none"}, "notes_on_the_results": {"notes": ["At Sb, a coarser mesh of k-points changes the quadrupole coupling by 0.01 mm/s.", "By Löwdin's projections, Sb's valence shell holds 1.48 s and 4.13 p electrons, of which the p orbital along the axis of Vzz holds 1.42 electrons, and the two across it 1.36 each on average. These counts move charge from anions to cations, so they compare only between sites with like neighbours, and to about 0.03 electron. In our tests an imbalance of under 0.2 electron followed the gradient poorly. In a few test crystals an s electron was worth about −19 mm/s of shift, and a p electron +1.", "The remaining notes are on the crystal's structure and ground state.", "The ground state's bands, in r²SCAN, touch or overlap only slightly, and that functional can close a real gap.", "Spin–orbit coupling takes the ground state's density of states at the Fermi level from 0.04 to 0.09 per eV per atom."]}, "run_times": {"this_property": ["r²SCAN single point with electric field gradients (6 atoms, 3,610 k-points): 16 s on 16 vCPUs (AMD EPYC).", "r²SCAN single point with electric field gradients (6 atoms, 1,800 k-points): 40 s on 4 vCPUs (AMD EPYC).", "r²SCAN single point (6 atoms, 726 k-points): 22 s on 4 vCPUs (AMD EPYC).", "Together these used 8.4 vCPU-minutes."]}}